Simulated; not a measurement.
{"formula": "TlBiMn2O6", "space_group": "R3", "property": "magnetic ground state among collinear orders", "method": {"name": "r²SCAN+U (U = 1.7 eV on Mn)", "program": "dft", "known_error": "On oxides and halides with a U in our tests, it told rightly whether a magnet has a net moment or is an antiferromagnet in 158 of 184, missed measured ordered moments by 0.3 μB on average, and gave an order to 10 of 11 that really have none. Its competing phases and elements may have used any of our builds. Put on one zero, their energies agreed within 0.13 meV per atom in nine of ten, but about one magnetic run in fifty ended in another state."}, "notes": ["The moments are spins alone, and a site's is that within a sphere whose radius is about 0.4 of its atom's shortest bond.", "A label such as Mn1 counts that element's sites, in the structure's order.", "The values with spin–orbit coupling rest on a further run, with no atom moved and the spins started along c. All the others leave it out.", "In our tests on oxides of divalent Mn or Ni, the gap in r²SCAN with a U was mostly too narrow, by up to 1.8 eV."], "caution": "Some of these results are doubtful; see the notes after them.", "structure": {"cell": {"a": 5.496, "c": 13.771}, "sites": [["Tl", "3a", 0, 0, 0], ["Bi", "3a", 0, 0, 0.4997], ["Mn", "3a", 0, 0, 0.2252], ["Mn", "3a", 0, 0, 0.7256], ["O", "9b", 0.0772, 0.3647, 0.2993], ["O", "9b", 0.0872, 0.757, 0.7986]], "relaxed_in": "r²SCAN+U (U = 1.7 eV on Mn)", "starting_structure": "a calculated one from the Alexandria database"}, "values": {"magnetic_order": "ferromagnetic", "kind_of_order_is_decided_in_this_method": true, "net_moment_μB_per_formula_unit": 8.0, "magnetisation_T": 0.78, "site_moments_μB": {"Mn1": 3.94, "Mn2": 3.08}, "with_spin_orbit": {"sizes_of_spin_moments_μB": {"Mn": {"from": 3.07, "to": 3.94}}, "net_spin_moment_μB_per_formula_unit": 7.99}, "without_it_on_the_same_k_points": {"sizes_of_spin_moments_μB": {"Mn": {"from": 3.08, "to": 3.94}}, "net_spin_moment_μB_per_formula_unit": 8.0}, "list_of_orders": [{"order": "parallel spins", "energy_meV_per_magnetic_atom": 0}, {"order": "spins opposed in 1/6 of the Mn1–Mn2 pairs at 3.92 Å and 1/3 of the Mn1–Mn1 pairs at 5.50 Å", "energy_meV_per_magnetic_atom": 29}, {"order": "spins opposed in half of the Mn1–Mn2 pairs at 3.92 Å and none of the Mn1–Mn1 pairs at 5.50 Å", "energy_meV_per_magnetic_atom": 52}, {"order": "spins opposed in 1/3 of the Mn1–Mn2 pairs at 3.92 Å and 2/3 of the Mn1–Mn1 pairs at 5.50 Å", "energy_meV_per_magnetic_atom": 68}, {"order": "spins opposed in all of the Mn1–Mn2 pairs at 3.92 Å and none of the Mn1–Mn1 pairs at 5.50 Å", "energy_meV_per_magnetic_atom": 216}]}, "ground_state": {"method": "r²SCAN+U", "program": "dft", "energy_above_hull_meV_per_atom": 83}, "notes_on_the_results": {"notes": ["By their coarse meshes of k-points, the list's energies can be several meV off.", "The pairs that O bridges at over 140° are Mn–O–Mn at 3.92 Å (145 to 155°).", "This is the lowest state found from nine collinear starts. The list's distances and energies, per Mn, are from rougher runs with fewer k-points, on the structure relaxed from parallel spins. An order that turns over less often, as with two layers up and two down, or unevenly, as with one spin in four, lies closer to parallel spins, at +29 meV per Mn in the rougher runs, but isn't counted as the best other state. At least one more order whose period is longer than the shortest in its direction lies closer too, and isn't counted either. The list leaves out further states, from +77 up. In the list, the state at +216 is a metal.", "The electrons with a U may settle in several states, and this is the lowest that a search found in this cell."]}}